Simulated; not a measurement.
{"series": "Loss of SH from Sc(SH)Z2 as a radical, in the gas", "what_changes": "the ligand Z, which stays", "about": "These values are gathered from the members' own records, and the series may have further members that aren't given here. A pair of members is compared in the methods that have both. The methods disagree on it if two put it in opposite orders, each by more than any stated margin, and it's otherwise too close to tell if one is within that margin. Signs are counted likewise. A percentage is null where the mean size is within the margin. Agreement between methods doesn't show that they're right.", "quantities": [{"quantity": "the reaction's enthalpy at 298 K, in kJ/mol", "methods_and_checks": ["Single points, in Gaussian bases, on PBE0-D3(BJ) structures, with shared vibrational and spin–orbit terms. CCSD(T) is in a triple-zeta basis, with MP2's correction to quadruple zeta. A member may never have been made. The check that follows covers only the members that are marked as within it. On 30 measured transition metals' bond enthalpies (nearly all to F, Cl or methyl, and none of them to Zr or Hf), ωB97M-V is off by a mean of 18 kJ/mol (4.8%), and passes the marks that were set beforehand."], "members": [{"member": "ScCp2(SH) (Z = Cp)", "ωB97M-V": 371.5, "PBE0-D3(BJ)": 371.4, "r²SCAN-D4": 376.8, "ωB97M(2)": 387.8, "CCSD(T)": 386.5}, {"member": "ScCl2(SH) (Z = Cl)", "ωB97M-V": 372.7, "PBE0-D3(BJ)": 376.8, "r²SCAN-D4": 382.8, "ωB97M(2)": 379.6, "CCSD(T)": 383.9}, {"member": "Sc(SH)3 (Z = SH, sulfanyl)", "ωB97M-V": 377.2, "PBE0-D3(BJ)": 380.6, "r²SCAN-D4": 387.5, "ωB97M(2)": 384.3, "CCSD(T)": 386.3}], "agreement": {"margin": 4.0, "all methods": {"on_each_member's_sign": {"agree": 3, "disagree": 0}, "on_each_pair's_order": {"agree": 0, "disagree": 1, "too_close_to_tell": 2}}, "PBE0-D3(BJ) against ωB97M-V": {"on_each_member's_sign": {"agree": 3, "disagree": 0}, "on_each_pair's_order": {"agree": 1, "disagree": 0, "too_close_to_tell": 2}, "mean_difference": 2.47, "mean_absolute_difference_as_percent_of_the_mean_size": 0.7, "mean_absolute_difference_in_changes_between_members_as_percent_of_their_mean_size": null}, "r²SCAN-D4 against ωB97M-V": {"on_each_member's_sign": {"agree": 3, "disagree": 0}, "on_each_pair's_order": {"agree": 2, "disagree": 0, "too_close_to_tell": 1}, "mean_difference": 8.57, "mean_absolute_difference_as_percent_of_the_mean_size": 2.3, "mean_absolute_difference_in_changes_between_members_as_percent_of_their_mean_size": null}, "ωB97M(2) against ωB97M-V": {"on_each_member's_sign": {"agree": 3, "disagree": 0}, "on_each_pair's_order": {"agree": 1, "disagree": 0, "too_close_to_tell": 2}, "mean_difference": 10.1, "mean_absolute_difference_as_percent_of_the_mean_size": 2.7, "mean_absolute_difference_in_changes_between_members_as_percent_of_their_mean_size": null}, "CCSD(T) against ωB97M-V": {"on_each_member's_sign": {"agree": 3, "disagree": 0}, "on_each_pair's_order": {"agree": 0, "disagree": 0, "too_close_to_tell": 3}, "mean_difference": 11.8, "mean_absolute_difference_as_percent_of_the_mean_size": 3.1, "mean_absolute_difference_in_changes_between_members_as_percent_of_their_mean_size": null}}}, {"quantity": "the length of the bond that breaks, in Å", "methods_and_checks": ["Relaxed in PBE0-D3(BJ), in the DFT code. On 33 measured gas-phase bond lengths, PBE0-D3(BJ) is off by a mean of 0.009 Å (0.5%), and passes the marks that were set beforehand."], "members": [{"member": "ScCp2(SH) (Z = Cp)", "PBE0-D3(BJ)": 2.441}, {"member": "ScCl2(SH) (Z = Cl)", "PBE0-D3(BJ)": 2.366}, {"member": "Sc(SH)3 (Z = SH, sulfanyl)", "PBE0-D3(BJ)": 2.382}]}]}